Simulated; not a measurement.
{"series": "Interstitial F at the dislocations of BP", "what_changes": "the dislocation", "about": "These values are gathered from the members' own records, and the series may have further members that aren't given here. A pair of members is compared in the methods that have both. The methods disagree on it if two put it in opposite orders, each by more than any stated margin, and it's otherwise too close to tell if one is within that margin. Signs are counted likewise. A percentage is null where the mean size is within the margin. Agreement between methods doesn't show that they're right.", "quantities": [{"quantity": "the binding energy at the best place found, with the Fermi level at mid-gap unless a note says otherwise, in eV (positive for attraction)", "methods_and_checks": ["Plane-wave PAW DFT, on periodic arrays of dislocations 1 to 4 nm apart. r²SCAN relaxed the structures, and the other methods are single points. This kind of calculation missed its small check against measurements. In Si, r²SCAN binds neutral O 44% and neutral B 90% more strongly than measured, and neutral Au 53% more weakly, though measurements average over sites. A weaker check of sites, mostly against images of nitride alloys, passed with 9 of 10: in eight cases in GaN, AlN and diamond (four from one experiment) r²SCAN puts the solute on the observed side of the core, as its size alone would, and in GaN it picks the dislocation that gathers more Al, but not the one that gathers more Mg. Binding energies in other hosts, and the charge levels, are unchecked."], "members": [{"member": "30° Shockley partial (B core)", "note": "Its charge is +1 at the core and +1 in the perfect crystal. Its record lists doubts.", "r²SCAN": 2.81, "HSE06": 2.78, "dielectric-dependent r²SCAN hybrid": 2.87}, {"member": "30° Shockley partial (P core)", "note": "Its charge is −1 at the core and +1 in the perfect crystal. Its record lists doubts.", "r²SCAN": 3.43, "HSE06": 3.25, "dielectric-dependent r²SCAN hybrid": 3.39}], "agreement": {"margin": 0.03, "all methods": {"on_each_member's_sign": {"agree": 2, "disagree": 0}, "on_each_pair's_order": {"agree": 1, "disagree": 0}}, "HSE06 against r²SCAN": {"on_each_member's_sign": {"agree": 2, "disagree": 0}, "on_each_pair's_order": {"agree": 1, "disagree": 0}, "mean_difference": -0.105, "mean_absolute_difference_as_percent_of_the_mean_size": 3.4, "mean_absolute_difference_in_changes_between_members_as_percent_of_their_mean_size": 24.2}, "dielectric-dependent r²SCAN hybrid against r²SCAN": {"on_each_member's_sign": {"agree": 2, "disagree": 0}, "on_each_pair's_order": {"agree": 1, "disagree": 0}, "mean_difference": 0.01, "mean_absolute_difference_as_percent_of_the_mean_size": 1.6, "mean_absolute_difference_in_changes_between_members_as_percent_of_their_mean_size": 16.1}}}]}